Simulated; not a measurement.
{"formula": "Cs2IrI2Br4", "space_group": "I4/mmm", "property": "magnetic ordering temperature, exchange couplings and magnons", "method": {"name": "r²SCAN linear response, with a classical Monte Carlo", "program": "The DFT code and UppASD 6.0.2"}, "notes": ["These values belong to the calculated collinear order, which may well not be the real one, and another order would have others.", "The spins are turned slightly, with all the electrons free to relax, and the energy is mapped on E = −Σ J e·e over pairs of unit vectors, so a positive J favours parallel spins.", "The Curie–Weiss temperature is much rougher than an ordering temperature, and can have the wrong sign where couplings compete.", "A coupling's neighbours are the number of such pairs that an atom of its first site has, on average.", "The values leave out spin–orbit coupling.", "The remaining notes are on the crystal's structure and ground state.", "Without a U, r²SCAN+rVV10 can turn an insulating oxide or halide with moments into a metal.", "The magnetic orders were compared without spin–orbit coupling, which is strong on Ir, and can change which is lowest.", "r²SCAN+rVV10 can give a metal moments that are too large, or that the real one lacks, and can choose the wrong order."], "caution": "Some of these results are doubtful; see the notes after them.", "structure": {"cell": {"a": 7.958, "c": 9.858}, "sites": [["Cs", "4d", 0, 0.5, 0.25], ["Ir", "2a", 0, 0, 0], ["I", "4e", 0, 0, 0.2697], ["Br", "8h", 0.2224, 0.2224, 0]], "relaxed_in": "r²SCAN+rVV10", "starting_structure": "a calculated one from the Alexandria database"}, "values": {"curie_temperature_K": 89, "mean_field_temperature_K": 119, "curie_weiss_temperature_K": 119, "model_keeps_the_order": true, "magnon_bandwidth_meV": 136, "spin_wave_stiffness_meV_Å2": 534, "exchange_stiffness_pJ_per_m": 0.69, "mean_spins_with_what_they_induce_μB": {"Ir": 1.0}, "chief_couplings": [{"pair": "Ir–Ir", "distance_Å": 7.48, "neighbours": 8, "J_meV": 4.22}, {"pair": "Ir–Ir", "distance_Å": 7.96, "neighbours": 4, "J_meV": -0.42}, {"pair": "Ir–Ir", "distance_Å": 12.67, "neighbours": 8, "J_meV": -0.31}]}, "ground_state": {"method": "r²SCAN+rVV10", "program": "dft", "energy_above_hull_meV_per_atom": 21, "magnetic_order": "ferromagnetic"}, "notes_on_the_results": {"notes": ["An oxide or a halide without a gap is often a false metal, whose couplings can be far from the real crystal's.", "In this calculation it is a metal. The moment on I (0.15 μB) counts as induced, and not as a spin. Induced moments are by Hirshfeld's partitioning.", "All of one atom's couplings add up to: Ir +30.7 meV. The model fades them out between 12 and 24 Å, and each sum is of the faded ones, though the chief couplings are given whole.", "In the model this order is stable against every small turn, so no spiral, canting or other order lies lower.", "Moments this small change their size as they turn, which the model leaves out, so the temperatures may be wrong by a factor of two or more.", "The magnons are from linear spin-wave theory without anisotropy. Their stiffness is the geometric mean of three principal values that run from 460 to 710 meV Å². The higher magnons would be broadened by the electrons' spin flips. The model holds these small moments at a fixed size, so its magnons may be far off.", "The response is on a k-mesh of 343 points, with a smearing of 0.1 eV.", "A metal's distant couplings converge slowly. In our test on 142 metals of up to 16 atoms, by the force theorem, a k-mesh 1.5 times as fine, with the couplings faded out by 36 Å, changed the mean-field temperature by a median 1%. It changed those stiffnesses and magnon speeds that we would give as values by a median 3%, and one in ten by over 14%, and it reversed the order's stability against small turns in 9 of the metals.", "The remaining notes are on the crystal's structure and ground state.", "The gap with spin–orbit coupling isn't given, since it didn't pass our checks.", "The Ir ions lie on a symmetry axis and, by a rough count from the net moment, may have their d level partly filled. Uniform strains that split it led to no clearly lower state, but no run started from a Jahn–Teller distortion that alternates from ion to ion. So r²SCAN+rVV10 could have missed a gap that needs such a distortion, or an order of the orbitals or charges."]}, "run_times": {"this_property": ["r²SCAN single point (9 atoms, 75 k-points, spin-polarised, light settings): 11 s on 4 vCPUs (Intel Xeon).", "r²SCAN single point with exchange couplings (9 atoms, 7×7×7 k-mesh, spin-polarised): 5.0 min on 8 vCPUs (Intel Xeon).", "UppASD, classical Heisenberg Monte Carlo temperature scan with the model's ground state and spin waves (1 spin and 92 couplings per cell, supercells of some thousands of spins): 2.1 min on 2 vCPUs (Intel Xeon).", "Together these used 45 vCPU-minutes."]}}